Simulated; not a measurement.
{"formula": "K2MoO3(SeO3)", "space_group": "P2_1/c", "property": "dielectric response", "method": {"name": "r²SCAN perturbation theory, at 0 K", "program": "dft", "known_error": "In our tests against measurements, in r²SCAN, electronic permittivities under 5, in transition metals' compounds, were typically 10% off (4 crystals), and static ones under 20 were 4% off (85, mostly measured at room temperature)."}, "notes": ["The indices and the reflectance, at normal incidence, hold well below the gap and above the vibrations, and the polarisability is by Clausius and Mossotti's relation. A single permittivity is a mean over directions, and the single index and the reflectance follow from the mean electronic permittivity. The principal indices are listed lowest first, and the birefringence is their spread.", "Tensors have x along a and y in the plane of a and b, and a Born tensor is that of the atom at its site's listed position, with a row for each direction of the field. An element's sites are numbered in the structure's order.", "The listed frequencies are harmonic, at Γ and transverse, with each degenerate set given once. Stability away from Γ wasn't calculated.", "The remaining notes are on the crystal's structure and ground state.", "In a wide-gap oxide of Ti, V, Nb, Ta, Mo or W, the gap in r²SCAN is typically 0 to 15% below the measured edge of absorption, by our tests."], "structure": {"cell": {"a": 6.097, "b": 15.323, "c": 7.588, "beta": 112.36}, "sites": [["K", "4e", 0.1088, 0.0553, 0.3135], ["K", "4e", 0.3535, 0.699, 0.1092], ["Mo", "4e", 0.4639, 0.0627, 0.8151], ["Se", "4e", 0.1013, 0.1731, 0.8814], ["O", "4e", 0.0529, 0.2291, 0.281], ["O", "4e", 0.1044, 0.1048, 0.6982], ["O", "4e", 0.2883, 0.5192, 0.4924], ["O", "4e", 0.3716, 0.5226, 0.151], ["O", "4e", 0.4073, 0.1632, 0.9946], ["O", "4e", 0.4118, 0.6369, 0.7933]], "relaxed_in": "r²SCAN", "starting_structure": "a measured one from the Crystallography Open Database"}, "values": {"static_permittivity": 8.42, "electronic_permittivity": 2.95, "ionic_permittivity": 5.47, "refractive_index": 1.72, "principal_refractive_indices": [1.683, 1.704, 1.762], "birefringence": 0.079, "reflectance_below_the_gap": 0.07, "electronic_polarisability_Å3_per_formula_unit": 15.4, "static_permittivity_tensor": [[9.25, 0, -0.17], [0, 8.23, 0], [-0.17, 0, 7.78]], "electronic_permittivity_tensor": [[2.9, 0, 0.02], [0, 3.1, 0], [0.02, 0, 2.84]], "born_charges_e": [{"site": "K1", "mean": 1.28, "tensor": [[1.22, 0.12, 0.07], [0.01, 1.22, 0.02], [0.13, 0.13, 1.39]]}, {"site": "K2", "mean": 1.31, "tensor": [[1.21, 0.02, 0], [-0.03, 1.44, 0.18], [0, -0.08, 1.29]]}, {"site": "Mo", "mean": 4.17, "tensor": [[3.51, -0.11, -0.08], [-0.19, 4.77, -0.73], [-0.03, -0.59, 4.24]]}, {"site": "Se", "mean": 2.36, "tensor": [[2.53, -0.8, 0.2], [-0.89, 2.92, 0.11], [0.19, -0.2, 1.64]]}, {"site": "O1", "mean": -1.44, "tensor": [[-0.97, -0.55, -0.13], [0.12, -2.29, -0.72], [0.15, -0.45, -1.07]]}, {"site": "O2", "mean": -1.54, "tensor": [[-1.81, 0.54, -0.11], [0.93, -1.53, -0.48], [-0.09, -0.13, -1.28]]}, {"site": "O3", "mean": -1.61, "tensor": [[-1.25, -0.18, -0.47], [-0.21, -1.42, -1.17], [-0.52, -0.96, -2.16]]}, {"site": "O4", "mean": -1.42, "tensor": [[-0.72, 0.05, -0.13], [0.14, -1.77, 0.85], [-0.06, 1.05, -1.77]]}, {"site": "O5", "mean": -1.52, "tensor": [[-1.86, 0.5, 0.07], [0.71, -1.54, -0.38], [-0.31, -0.2, -1.16]]}, {"site": "O6", "mean": -1.59, "tensor": [[-1.85, 1.01, 0.58], [0.78, -1.82, -0.6], [0.55, -0.73, -1.11]]}], "infrared_active_frequencies_cm-1": [35, 42, 64, 64, 66, 74, 82, 85, 88, 98, 99, 102, 113, 125, 128, 130, 137, 139, 143, 144, 149, 166, 168, 188, 194, 203, 204, 213, 216, 262, 263, 289, 297, 340, 348, 367, 368, 386, 388, 389, 389, 426, 431, 510, 523, 657, 659, 725, 734, 804, 809, 852, 859, 881, 911, 918, 919], "permittivity_that_each_adds": [0.0, 0.01, 0.1, 0.01, 0.93, 0.02, 0.06, 0.18, 0.38, 0.07, 0.31, 0.43, 0.04, 0.01, 0.55, 0.46, 0.12, 0.08, 0.08, 0.01, 0.24, 0.02, 0.0, 0.02, 0.05, 0.11, 0.04, 0.06, 0.01, 0.04, 0.04, 0.01, 0.0, 0.08, 0.02, 0.01, 0.05, 0.02, 0.04, 0.03, 0.0, 0.02, 0.01, 0.09, 0.16, 0.02, 0.02, 0.04, 0.05, 0.03, 0.14, 0.0, 0.09, 0.01, 0.03, 0.0, 0.01], "other_optical_frequencies_cm-1": [39, 43, 44, 65, 70, 74, 75, 83, 86, 92, 98, 99, 104, 115, 116, 121, 127, 130, 139, 143, 152, 155, 157, 163, 163, 172, 197, 198, 216, 218, 251, 253, 280, 282, 288, 294, 346, 347, 362, 363, 389, 393, 416, 419, 422, 429, 517, 522, 663, 665, 732, 737, 805, 806, 850, 866, 870, 890, 924, 927], "highest_polar_longitudinal_frequency_cm-1": 933}, "ground_state": {"method": "r²SCAN", "program": "dft", "energy_above_hull_meV_per_atom": 0, "magnetic_order": "none"}, "notes_on_the_results": {"notes": ["Of the 5.47 that the ions add to the mean permittivity, 0.93 comes from the vibration at 66 cm⁻¹ (kinetic energy 45% K, 19% Se, 19% O and 16% Mo), 0.55 from that at 128 cm⁻¹ (58% K and 36% O) and 0.46 from that at 130 cm⁻¹ (51% O and 39% K). The lowest vibration that adds 0.1 or more is at 64 cm⁻¹ (32% O, 30% K, 23% Se and 14% Mo), and adds 0.10. The polar vibrations' mean frequency, weighted by what each adds and taken over inverse squares, is 104 cm⁻¹.", "The lowest optical vibration's kinetic energy is 39% Mo, 28% O and 26% K, and the highest one's 89% O.", "The structure's symmetry forbids piezoelectricity."]}, "run_times": {"this_property": ["r²SCAN DFPT Γ-point phonons, permittivity and Born charges with their ground state (40 atoms, 18 k-points, further k-points of its own for the field's response): 5.9 min on 16 vCPUs (Intel Xeon)."]}}